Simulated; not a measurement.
{"property": "binding of a point defect to a dislocation", "host": "SiC", "host_structure": "4H", "dislocation": "basal 90° Shockley partial", "burgers_vector": "1/3⟨1-100⟩, 1.78 Å long", "line": "⟨11-20⟩", "glide_plane": "(0001)", "core": "Si core", "form": "glide set, with the single-period reconstruction, which in r²SCAN lies 0.08 eV/Å above the lowest form found", "defect": "B in place of C", "series": ["Substitutes for C, and its vacancy, at the basal 90° Shockley partial (Si core; single period) in 4H-SiC, by defect", "B in place of C at the dislocations of 4H-SiC, by dislocation"], "definition": "The defect's energy in the perfect crystal less that at its best place found at the core, each over the same cell without it, so that a positive value means attraction. The defect is defined by the atoms added and removed, and may take any shape. The main value has the Fermi level at the middle of each method's own gap, and on each side the charge that HSE06 makes stable there, among those found. The cores' own bands keep their filling.", "cell": "A periodic cell of 896 atoms, 12.3 Å long along the line, has two straight dislocations of opposite sign, joined by a ribbon of single Shockley stacking fault. Each lies 19 Å from the nearest other, and the cell was strained to cancel its mean stress, except along the line. The two cores are chemically unlike. One dislocation takes the defect.", "method": "Plane-wave PAW DFT in our DFT code, at 0 K, with no vibrations or spin–orbit coupling. Every run has a cutoff of 330 eV (the middle of its fade, and below the program's default for many elements) and Gaussian smearing of 0.01 eV. r²SCAN relaxed the structures, at its own lattice. The values in HSE06 and a dielectric-dependent r²SCAN hybrid (15.1% exact exchange, which is 1/ε∞ in r²SCAN) are single points on those. Each supercell's energy follows our DFT code's search for lower electronic states, magnetic ones included. The reference is a perfect supercell of 896 atoms with the same length along the line. Forces are under 0.02 eV/Å, at the k-point (¼, ¼, ¼). Charged cells have Kumagai and Oba's correction, with r²SCAN's static permittivity (a mean of 10.0), and the two cells are aligned by the potential at the atoms farthest from the cores. A charge counts only where our own test finds its carriers bound to the defect, and not spread through the cell or along a core. A carrier that only a hybrid's own relaxation would trap is missed.", "search": "At the core the learned potential PET-MAD made 56 relaxations, from unlike sites and from random leaps. At each charge of the main search another learned potential relaxed 35 starts. DFT relaxed 18 structures: the lowest of those and some sites picked for their strain or bonding, and at other charges its own lowest and some with a bond opened. The perfect crystal was searched likewise, with 10 in DFT.", "known_errors": "This kind of calculation missed its small check against measurements. In Si, r²SCAN binds neutral O 44% and neutral B 90% more strongly than measured, and neutral Au 53% more weakly, though measurements average over sites. A weaker check of sites, mostly against images of nitride alloys, passed with 9 of 10: in eight cases in GaN, AlN and diamond (four from one experiment) r²SCAN puts the solute on the observed side of the core, as its size alone would, and in GaN it picks the dislocation that gathers more Al, but not the one that gathers more Mg. Binding energies in other hosts, and the charge levels, are unchecked. In 15 repeats, a cell with 1.8 times the atoms changed r²SCAN's binding by 0.025 eV (3%) on average, and by up to 0.08 eV (20%) for a charged dopant in GaAs. In 5, a longer line changed it by 0.016 eV (1%) on average. In 29 random cases, two searches from different seeds, one twice as wide and neither with exchanges of atoms, gave main values within 0.05 eV in 25. For a vacancy and an interstitial in SiC they differed by 0.6 and 0.7 eV (19 and 66%). In 6 cases the energy at some charge differed by over 0.1 eV, so the other charges and the levels are less sure. On 67 bindings in 14 semiconductors, r²SCAN in VASP differed by 0.024 eV (2%) on average, and at most by 0.18 eV (43%), for Cu in InP. That leaves out five in which VASP ended in another spin state, and those in which it gave no value. In 58 tests of r²SCAN, PBEsol and RPBE on small cells, these settings gave forces within 0.5% of those at 600 eV with the default cores.", "doubts": ["Some of these results are doubtful; see the notes after them."], "charge": {"at_the_core": -1, "in_the_perfect_crystal": -1}, "binding_energy_eV": {"r²SCAN": 0.94, "HSE06": 0.97, "dielectric-dependent r²SCAN hybrid": 0.97}, "agreement": "All find attraction. They span 0.03 eV, or 3% of their mean size.", "by_charge": {"+3": {"r²SCAN at the core": "3 Si at 1.86–1.96 Å, 0.0 μB, but not stable while the clean core is neutral, so the core itself may hold these carriers", "r²SCAN in the perfect crystal": "leaves holes in a band"}, "+2": {"r²SCAN at the core": "5 Si at 1.93–2.40 Å, 1.0 μB, but not stable while the clean core is neutral, so the core itself may hold these carriers", "r²SCAN in the perfect crystal": "not calculated"}, "+1": {"r²SCAN at the core": "5 Si at 1.97–2.41 Å, 0.0 μB", "r²SCAN in the perfect crystal": "4 Si at 1.92–1.99 Å, 2.0 μB", "binding_eV": {"r²SCAN": 2.83, "HSE06": 3.29}}, "0": {"r²SCAN at the core": "5 Si at 1.97–2.40 Å, 1.0 μB", "r²SCAN in the perfect crystal": "4 Si at 1.92–1.99 Å, 1.0 μB", "binding_eV": {"r²SCAN": 1.8, "HSE06": 1.87}}, "−1": {"r²SCAN at the core": "4 Si at 1.94–2.02 Å, 0.0 μB", "r²SCAN in the perfect crystal": "4 Si at 1.91 Å, 0.0 μB", "binding_eV": {"r²SCAN": 0.94, "HSE06": 0.97}}}, "charge_levels": {"about": "Transitions between the charges that count, in eV above the perfect crystal's valence edge, so with no shallow, hydrogen-like ones. HSE06 has only the charges that r²SCAN makes stable in or near its gap, at the core or in the crystal. The core's are given only within the window in which the clean core stays neutral, as judged by the clean array's bands and by opening a bond to trap two carriers.", "r²SCAN": {"crystal's_gap": 2.61, "in_the_perfect_crystal": {"0/−1": 0.35}, "window": [0.51, 2.07], "at_the_core": {"+1/0": 1.0, "0/−1": 1.21}, "binding_eV_with_the_Fermi_level_at_the_window's_ends": [2.13, 0.94]}, "HSE06": {"crystal's_gap": 3.14, "in_the_perfect_crystal": {"+1/0": 0.01, "0/−1": 0.59}, "window": [0.76, 2.61], "at_the_core": {"+1/0": 1.43, "0/−1": 1.48}, "binding_eV_with_the_Fermi_level_at_the_window's_ends": [2.36, 0.97]}}, "by_place": {"about": "r²SCAN's binding at each unlike place that it relaxed, with the charge −1 there and in the perfect crystal. The crystal has hexagonal and cubic sites, and the reference is the lower, so a place of the other sort includes their difference.", "columns": ["x from the core's middle (Å)", "y", "the clean site's volume (% over the crystal's)", "nearest atoms", "binding (eV)"], "rows": [[0.4, -2.4, 12.9, "4 Si at 1.94–2.02 Å", 0.94], [-1.4, 0.0, -0.3, "5 Si at 1.97–2.41 Å", 0.62], [1.2, 0.1, 0.5, "5 Si at 1.97–2.42 Å", 0.42], [6.6, -10.2, 0.0, "4 Si at 1.91–1.92 Å", 0.08, "between the dislocations"], [0.4, 5.1, -4.9, "4 Si at 1.87–1.90 Å", -0.28]]}, "structures_in_r²SCAN": {"about": "Of the main states. Atoms are given in Å from the guest, with z along the line, and at the core y normal to (0001). The crystal's nearest neighbours are 1.89 Å apart. A Löwdin charge depends on its basis, and suits only a comparison of the two places.", "clean_core": {"period_ang": 3.08, "in_6.16_ang_of_line": {"rings_of_3_4_5_or_7_atoms": {"5": 2, "7": 6}, "atoms_without_their_four_usual_neighbours": {"Si bonded to 3 C and 1 Si": 4}}, "shortest_and_longest_bonds_ang": {"Si–C": [1.84, 2.02], "Si–Si": [2.39, 2.39]}, "least_and_greatest_bond_angle_deg": [95, 134]}, "at_the_core": {"ang_from_the_core's_middle": 2.4, "side": "away from the extra half-plane (stretched)", "clean_site's_Voronoi_volume_percent_over_the_crystal's": 12.9, "clean_site's_neighbours": {"Si": 4}, "electron's_potential_energy_at_the_clean_site_over_the_far_atoms'_eV": -0.57, "nearest_atoms": "4 Si at 1.94–2.02 Å", "ang_off_its_site": 0.05, "host_atoms_that_moved_over_0.3_bonds": 0, "Lowdin_charge_e": -1.08, "moment_added_to_the_cell_muB": 0.0, "charge_correction_eV": 0.07, "atoms": ["B 0.00 0.00 0.00", "Si 1.08 0.52 1.53", "Si 1.08 0.53 -1.58", "Si 0.03 -2.01 0.05", "Si -1.95 0.51 0.15", "C 0.04 -0.04 -3.10", "C 0.03 -0.04 3.12", "C 1.51 2.39 1.33", "C -2.83 -0.18 -1.40", "Si 0.70 3.08 -0.25", "C 0.96 -2.70 -1.50", "C -1.78 -2.72 0.10", "C 0.96 -2.69 1.60", "C 2.88 -0.19 -1.55", "C 2.89 -0.19 1.55", "C -2.83 -0.18 1.69", "C 1.50 2.39 -1.78", "C -2.35 2.37 0.32"]}, "in_the_perfect_crystal": {"nearest_atoms": "4 Si at 1.91 Å", "ang_off_its_site": 0.01, "host_atoms_that_moved_over_0.3_bonds": 0, "Lowdin_charge_e": -1.15, "moment_added_to_the_cell_muB": 0.0, "charge_correction_eV": 0.07, "atoms": ["B 0.00 0.00 0.00", "Si -0.90 0.63 -1.56", "Si -0.90 0.63 1.56", "Si 1.80 0.63 0.00", "Si 0.00 -1.91 0.00", "C 0.00 0.00 -3.11", "C 0.00 0.00 3.11", "C 2.70 0.00 1.55", "C 2.70 0.00 -1.55", "C -2.69 0.00 -1.56", "C -2.69 0.00 1.56", "C 0.90 -2.55 -1.55", "C 0.90 -2.55 1.55", "C -1.79 -2.54 0.00", "C -0.90 2.55 -1.56", "C -0.90 2.55 1.56", "C 1.80 2.55 0.00", "Si 0.00 3.12 0.00"]}}, "notes_on_the_results": {"doubts": ["With the guest replaced by C again, the dislocation relaxed up to 0.33 eV below the clean cell in r²SCAN. In every method such a fall is taken off the binding of each state whose core has changed in that way, which the main one's hasn't. A state that is only about halfway there is unsure by the whole fall, and a level includes any difference between its two charges' falls."]}, "run_times": ["r²SCAN relaxation of the host alone in the dipole's cell, with a search for lower electronic states, in our DFT code (896 atoms): 529 s on 32 vCPUs (AMD EPYC).", "a search of a defect's sites and shapes, with the learned potential PET-MAD, 2 runs (896 atoms): 301 to 316 s each on 16 vCPUs (AMD EPYC).", "r²SCAN relaxation of the defect in the dipole's cell, with a search for lower electronic states, in our DFT code, 18 runs (896 atoms): 32 to 103 s each on one H100.", "relaxations with a learned potential, and not DFT, 9 runs (896 atoms): 8 to 24 s each on one shared H100.", "r²SCAN relaxation of the host after the guest has left, in the dipole's cell, with a search for lower electronic states, in our DFT code, 7 runs (896 atoms): 35 to 56 s each on one H100.", "HSE06 single point of the defect in the dipole's cell, with a search for lower electronic states, in our DFT code, 5 runs (896 atoms): 60 to 93 s each on one H100.", "HSE06 single point of the host alone in the dipole's cell, with a search for lower electronic states, in our DFT code (896 atoms): 61 s on one H200.", "HSE06 single point of the host after the guest has left, in the dipole's cell, with a search for lower electronic states, in our DFT code (896 atoms): 62 s on one H100.", "r²SCAN relaxation of carriers that the clean core traps, in the dipole's cell, with a search for lower electronic states, in our DFT code, 2 runs (896 atoms): 951 to 1,239 s each on 32 vCPUs (AMD EPYC).", "HSE06 single point of carriers that the clean core traps, in the dipole's cell, with a search for lower electronic states, in our DFT code (896 atoms): 58 s on one H100.", "dielectric-dependent r²SCAN hybrid single point of the defect in the dipole's cell, with a search for lower electronic states, in our DFT code (896 atoms): 89 s on one H100.", "dielectric-dependent r²SCAN hybrid single point of the host alone in the dipole's cell, with a search for lower electronic states, in our DFT code (896 atoms): 83 s on one H100.", "r²SCAN relaxation of the host alone in the perfect supercell, with a search for lower electronic states, in our DFT code (896 atoms): 455 s on 32 vCPUs (AMD EPYC).", "r²SCAN relaxation of the defect in the perfect supercell, with a search for lower electronic states, in our DFT code, 8 runs (896 atoms): 680 to 6,007 s each on 32 vCPUs (AMD EPYC).", "r²SCAN relaxation of the defect in the perfect supercell, with a search for lower electronic states, in our DFT code, 2 runs (896 atoms): 106 to 205 s each on one H100.", "HSE06 single point of the defect in the perfect supercell, with a search for lower electronic states, in our DFT code, 3 runs (896 atoms): 59 to 184 s each on one H200.", "HSE06 single point of the host alone in the perfect supercell, with a search for lower electronic states, in our DFT code (896 atoms): 61 s on one H200.", "dielectric-dependent r²SCAN hybrid single point of the defect in the perfect supercell, with a search for lower electronic states, in our DFT code (896 atoms): 90 s on one H100.", "dielectric-dependent r²SCAN hybrid single point of the host alone in the perfect supercell, with a search for lower electronic states, in our DFT code (896 atoms): 88 s on one H100."]}